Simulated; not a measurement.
{"material": "amorphous Si₀.₇Hf₀.₃O₂ on monolayer WSe₂", "family": "amorphous insulators on monolayer channels", "design": {"channel": "WSe2", "host": "Si", "guest": "Hf", "share": 0.3, "nitrogen": 0}, "what": "one periodic stack of amorphous Si₀.₇Hf₀.₃O₂ and monolayer WSe₂, with two interfaces", "formula": "Hf13W12H8O90Se24Si30", "method": "A stack is periodic, with one perfect trigonal prismatic sheet of 12 formula units between the two faces of a film of the insulator. The film was melted and quenched alone by the learned potential PET-MAD, with every mass set to 25 u, and four hydrogens on each face, which extra anions balance (two H₂O in an oxide). Restraints kept it within 21 Å, the anions apart, and each hydrogen on an anion near its face. That potential, with D3's dispersion, laid the sheet on the film and set the stack's height. Then r²SCAN+rVV10 relaxed its atoms for up to about eight steps at Γ, and r²SCAN at one other k-point lined up the sheet and the film's middle by the potentials at their atoms. The insulator's edges are medians over 6 cells of the glass alone, which PET-MAD quenched and r²SCAN relaxed. They are from PBE0 with 1/ε∞ of exact exchange, in one snapshot of PET-MAD's zero-point and 300 K vibrations. The sheet is cut from the 2H crystal, as r²SCAN+rVV10 relaxes that. Its edges are the free sheet's in HSE06, each moved as spin–orbit coupling moves r²SCAN's. The code is our DFT code, but for the crystal, the spin–orbit shifts and the glass's ε∞, which are VASP's.", "check_against_measurements": {"summary": "This method failed its check, against 20 barriers for holes by photoemission on MoS₂ and WS₂ of one or more layers. A change of insulator was 1.31 eV off (root mean square), where 0.5 was allowed and predicting no change gives 1.28. The values were 1.0 eV off, and the worst, one each of TiO₂ and ZnO, 2.5 eV. Three changes of channel on silica were 0.95 eV off, against 0.57. Six conduction edges by internal photoemission were from 0.4 eV too low to 1.4 eV too high. These figures are from before hydrogen was tethered to the anions in the melt. The channel's gap, which the barrier for electrons subtracts, is unchecked, as are the density, the permittivity and the bonds.", "properties": {}}, "caveats": ["The barriers rest on the dipoles of the film's faces, which the potential and the assumed amount of hydrogen set, and the standard errors leave that out. The potential feels no long-range field, and nothing keeps a film unpolarised. So a stack's barriers are for the film's middle, between faces whose own can differ by 2 eV. An insulator that is grown on a sheet may meet it quite differently, and its screening of the sheet's gap isn't included.", "A stack has a gap if r²SCAN gives it over 0.3 eV at its one k-point. The others are averaged in, and the mean is unsound if they are the majority.", "By our own rule, a cell is partly crystallised if its cations' strongest Bragg peak is over half a perfect crystal's. Glassy ones have 0.15 to 0.4 of it, and some lie between.", "The hybrid's gaps of these glasses can miss those of real films by about 2 eV either way. Silica's is 9.9 eV against a measured 8.9 (Afanas'ev and Stesmans, 2000).", "The quick quench leaves defects in some films, such as molecules of water, or silicon with under four anions."], "against_photoemission": "This very pair wasn't compared. In the check's SiO₂ on multilayer WSe₂, the insulator's conduction edge over the channel's valence edge is 0.41 eV below one group's measured value. This design may miss by another amount.", "this_stack": {"electron_barrier_ev": 2.551, "hole_barrier_ev": 4.132, "r2scan_gap_at_one_k_point_ev": 2.291}, "mean_of_all_stacks": {"electron_barrier_ev": 1.979, "hole_barrier_ev": 4.705, "percent_with_a_gap": 100.0}, "partly_crystallised": false, "strongest_bragg_peak_of_the_cations": 0.238, "closest_pair_across_without_hydrogen": {"atoms": "Se–O", "angstrom": 3.24}, "hydrogens_on_no_anion": 0, "oxygens_with_two_or_more_hydrogens": 1, "silicons_with_under_four_anions": 0, "quench_ps": 14.1, "structure_from_learned_potential": {"lattice_angstrom": [[11.424, 0.0, 0.0], [-5.712, 9.894, 0.0], [0.0, 0.0, 27.125]], "sites_fractional": [["W", 0.142, 0.6539, 0.0724], ["Se", 0.8081, 0.3208, 0.0115], ["Se", 0.808, 0.3208, 0.1343], ["W", 0.3076, 0.9877, 0.0726], ["Se", 0.9738, 0.6535, 0.012], ["Se", 0.9757, 0.6541, 0.1334], ["W", 0.1407, 0.1542, 0.0729], ["Se", 0.8076, 0.8208, 0.0119], ["Se", 0.807, 0.8201, 0.1342], ["W", 0.3073, 0.4873, 0.0723], ["Se", 0.9742, 0.154, 0.0116], ["Se", 0.9743, 0.1541, 0.1344], ["W", 0.4742, 0.8206, 0.0722], ["Se", 0.1404, 0.4866, 0.011], ["Se", 0.1416, 0.4877, 0.1339], ["W", 0.4727, 0.3196, 0.0723], ["Se", 0.1401, 0.9871, 0.0117], ["Se", 0.1412, 0.9877, 0.1343], ["W", 0.6401, 0.6542, 0.0725], ["Se", 0.3067, 0.3199, 0.0109], ["Se", 0.3073, 0.3211, 0.1338], ["W", 0.8079, 0.9876, 0.0731], ["Se", 0.4746, 0.6542, 0.0108], ["Se", 0.4737, 0.6542, 0.1337], ["W", 0.6414, 0.1545, 0.0729], ["Se", 0.3077, 0.8213, 0.011], ["Se", 0.308, 0.8208, 0.1337], ["W", 0.8075, 0.4866, 0.0727], ["Se", 0.4751, 0.154, 0.0114], ["Se", 0.474, 0.1541, 0.134], ["W", 0.9744, 0.821, 0.0731], ["Se", 0.6406, 0.4868, 0.0115], ["Se", 0.6387, 0.4864, 0.1329], ["W", 0.9747, 0.3207, 0.0729], ["Se", 0.642, 0.9886, 0.0117], ["Se", 0.6399, 0.9865, 0.1337], ["Si", 0.2743, 0.0182, 0.6051], ["O", 0.1927, 0.9454, 0.3024], ["O", 0.8012, 0.5582, 0.2294], ["Si", 0.2223, 0.6725, 0.3785], ["O", 0.0332, 0.2762, 0.2742], ["O", 0.1753, 0.8582, 0.5089], ["O", 0.0292, 0.3788, 0.5083], ["O", 0.9158, 0.6809, 0.8263], ["Hf", 0.0359, 0.6941, 0.7715], ["Hf", 0.64, 0.9949, 0.5414], ["O", 0.5011, 0.365, 0.6958], ["O", 0.9726, 0.4282, 0.651], ["Hf", 0.2088, 0.5287, 0.4904], ["Si", 0.0423, 0.0616, 0.4322], ["O", 0.8857, 0.0258, 0.4222], ["O", 0.4456, 0.5196, 0.7548], ["O", 0.5279, 0.7725, 0.7859], ["O", 0.2997, 0.099, 0.9003], ["Si", 0.0835, 0.7967, 0.3176], ["O", 0.7375, 0.8899, 0.5368], ["Si", 0.0886, 0.3898, 0.6619], ["Si", 0.2268, 0.3368, 0.4071], ["O", 0.8486, 0.5477, 0.4102], ["O", 0.1956, 0.0515, 0.5627], ["O", 0.672, 0.6938, 0.853], ["O", 0.3501, 0.3192, 0.3819], ["O", 0.6878, 0.8951, 0.7091], ["O", 0.6564, 0.2939, 0.3972], ["O", 0.1629, 0.9318, 0.6478], ["Si", 0.0761, 0.1457, 0.6925], ["O", 0.9329, 0.7546, 0.3414], ["Si", 0.3656, 0.2017, 0.8524], ["O", 0.1319, 0.2212, 0.4459], ["O", 0.1303, 0.3114, 0.3573], ["O", 0.5016, 0.3455, 0.8619], ["Si", 0.3722, 0.2205, 0.679], ["O", 0.6638, 0.067, 0.4091], ["O", 0.567, 0.8856, 0.3005], ["O", 0.5238, 0.9809, 0.7453], ["O", 0.1778, 0.6264, 0.4337], ["O", 0.9796, 0.9905, 0.678], ["O", 0.2528, 0.2272, 0.8261], ["O", 0.8091, 0.5772, 0.9046], ["Si", 0.519, 0.7765, 0.3468], ["Si", 0.5643, 0.4968, 0.732], ["O", 0.197, 0.7941, 0.7158], ["O", 0.2625, 0.6912, 0.5331], ["O", 0.5802, 0.9411, 0.6088], ["Si", 0.9379, 0.7148, 0.8859], ["O", 0.4163, 0.8758, 0.8825], ["O", 0.2781, 0.5944, 0.7884], ["Si", 0.3051, 0.8469, 0.5314], ["Si", 0.089, 0.9298, 0.5263], ["O", 0.4789, 0.6311, 0.6083], ["Hf", 0.5588, 0.7937, 0.6492], ["O", 0.7756, 0.5035, 0.6344], ["O", 0.9156, 0.8496, 0.895], ["Si", 0.59, 0.1391, 0.378], ["O", 0.6364, 0.1421, 0.3193], ["O", 0.6607, 0.4955, 0.7747], ["Hf", 0.8308, 0.824, 0.702], ["O", 0.3153, 0.4757, 0.5355], ["O", 0.4143, 0.7024, 0.7007], ["O", 0.4608, 0.9341, 0.5098], ["O", 0.4365, 0.4031, 0.6044], ["O", 0.7467, 0.7928, 0.6254], ["Si", 0.0955, 0.783, 0.6695], ["O", 0.6749, 0.5517, 0.3477], ["O", 0.806, 0.3659, 0.4762], ["O", 0.2914, 0.4797, 0.432], ["O", 0.9618, 0.4453, 0.25], ["O", 0.3869, 0.0849, 0.8209], ["O", 0.0436, 0.669, 0.6277], ["O", 0.0463, 0.7096, 0.2659], ["O", 0.094, 0.7757, 0.9017], ["O", 0.3963, 0.1525, 0.6303], ["Hf", 0.2723, 0.922, 0.8756], ["O", 0.4877, 0.6305, 0.3282], ["O", 0.9487, 0.8443, 0.5585], ["O", 0.3247, 0.9175, 0.5863], ["O", 0.733, 0.0043, 0.8005], ["O", 0.038, 0.977, 0.4798], ["O", 0.4706, 0.2822, 0.3043], ["O", 0.8978, 0.4577, 0.5634], ["O", 0.2316, 0.2192, 0.6735], ["O", 0.845, 0.8405, 0.7726], ["Si", 0.9216, 0.5569, 0.2608], ["O", 0.3858, 0.7645, 0.372], ["O", 0.6862, 0.9189, 0.898], ["Si", 0.6213, 0.9207, 0.7599], ["Si", 0.3505, 0.48, 0.5917], ["Si", 0.9169, 0.5117, 0.6188], ["O", 0.7525, 0.0894, 0.2429], ["Hf", 0.8069, 0.8999, 0.8351], ["Hf", 0.6696, 0.5275, 0.8477], ["O", 0.8081, 0.0605, 0.3352], ["Si", 0.4131, 0.6435, 0.755], ["O", 0.1514, 0.7574, 0.3615], ["O", 0.6483, 0.6218, 0.6925], ["Si", 0.756, 0.9999, 0.3906], ["O", 0.7777, 0.188, 0.5409], ["Hf", 0.2844, 0.1041, 0.3447], ["O", 0.2178, 0.4474, 0.6256], ["Si", 0.8794, 0.3437, 0.5231], ["O", 0.1247, 0.0397, 0.3886], ["O", 0.1989, 0.1689, 0.2937], ["O", 0.3507, 0.1156, 0.7233], ["Si", 0.6882, 0.0419, 0.2973], ["O", 0.0806, 0.1516, 0.7519], ["Si", 0.8306, 0.5987, 0.357], ["Si", 0.7896, 0.7988, 0.5642], ["O", 0.1456, 0.4392, 0.7175], ["Hf", 0.995, 0.3954, 0.3211], ["Si", 0.1607, 0.2806, 0.2997], ["Hf", 0.4837, 0.4554, 0.3338], ["Hf", 0.3509, 0.9711, 0.7566], ["O", 0.1981, 0.8418, 0.8075], ["Hf", 0.6282, 0.5454, 0.6173], ["O", 0.7024, 0.637, 0.5545], ["O", 0.0114, 0.2265, 0.6656], ["Si", 0.1307, 0.4644, 0.7748], ["O", 0.3092, 0.4213, 0.2844], ["O", 0.1668, 0.554, 0.3354], ["O", 0.8701, 0.5086, 0.3188], ["O", 0.4296, 0.0765, 0.3777], ["O", 0.6466, 0.8393, 0.3855], ["Si", 0.8096, 0.3902, 0.4184], ["O", 0.9614, 0.7379, 0.7069], ["Si", 0.1016, 0.1952, 0.809], ["O", 0.9893, 0.074, 0.8423], ["O", 0.0255, 0.5211, 0.7799], ["O", 0.9062, 0.3522, 0.3868], ["O", 0.0965, 0.337, 0.8102], ["H", 0.7392, 0.4749, 0.2132], ["H", 0.8499, 0.1499, 0.2437], ["H", 0.3087, 0.5056, 0.2884], ["H", 0.5463, 0.2673, 0.3002], ["H", 0.9972, 0.9323, 0.9036], ["H", 0.611, 0.934, 0.8907], ["H", 0.6494, 0.8414, 0.9197], ["H", 0.4082, 0.7988, 0.8647]]}, "structure_after_r2scan": {"lattice_angstrom": [[11.424, 0.0, 0.0], [-5.712, 9.894, 0.0], [0.0, 0.0, 27.125]], "sites_fractional": [["W", 0.1091, 0.7097, 0.0696], ["Se", 0.7749, 0.3762, 0.0087], ["Se", 0.7747, 0.3746, 0.1313], ["W", 0.2751, 0.044, 0.0697], ["Se", 0.9407, 0.7094, 0.0096], ["Se", 0.9432, 0.71, 0.1317], ["W", 0.1081, 0.2094, 0.0701], ["Se", 0.7749, 0.8761, 0.0098], ["Se", 0.775, 0.8767, 0.1323], ["W", 0.2746, 0.543, 0.0699], ["Se", 0.9413, 0.2094, 0.0086], ["Se", 0.9423, 0.2103, 0.132], ["W", 0.4424, 0.8769, 0.0696], ["Se", 0.1083, 0.5426, 0.008], ["Se", 0.1088, 0.5438, 0.1317], ["W", 0.4417, 0.3766, 0.0703], ["Se", 0.1075, 0.0428, 0.0084], ["Se", 0.1094, 0.0437, 0.132], ["W", 0.608, 0.7089, 0.0707], ["Se", 0.2749, 0.376, 0.0085], ["Se", 0.2745, 0.3765, 0.1318], ["W", 0.7747, 0.0437, 0.0706], ["Se", 0.4425, 0.7093, 0.0084], ["Se", 0.4409, 0.71, 0.1316], ["W", 0.6076, 0.2088, 0.07], ["Se", 0.2761, 0.8778, 0.0078], ["Se", 0.2755, 0.8769, 0.1311], ["W", 0.7745, 0.5426, 0.0705], ["Se", 0.4425, 0.2111, 0.0085], ["Se", 0.4413, 0.2094, 0.1318], ["W", 0.9426, 0.877, 0.0707], ["Se", 0.6085, 0.5429, 0.0087], ["Se", 0.6078, 0.5425, 0.1322], ["W", 0.9426, 0.3766, 0.0701], ["Se", 0.6091, 0.0438, 0.0083], ["Se", 0.6071, 0.0424, 0.1319], ["Si", 0.2792, 0.9984, 0.6067], ["O", 0.1993, 0.934, 0.3017], ["O", 0.7988, 0.5427, 0.2321], ["Si", 0.234, 0.6616, 0.3772], ["O", 0.0453, 0.2689, 0.2739], ["O", 0.1863, 0.8468, 0.5087], ["O", 0.0385, 0.3672, 0.506], ["O", 0.9195, 0.6642, 0.8291], ["Hf", 0.0422, 0.6786, 0.7753], ["Hf", 0.6509, 0.9819, 0.5419], ["O", 0.5091, 0.3422, 0.6978], ["O", 0.9774, 0.4067, 0.6511], ["Hf", 0.2195, 0.516, 0.4891], ["Si", 0.056, 0.052, 0.4317], ["O", 0.8996, 0.0158, 0.4204], ["O", 0.4507, 0.4973, 0.7541], ["O", 0.5408, 0.7509, 0.7846], ["O", 0.2983, 0.0823, 0.9022], ["Si", 0.0914, 0.7849, 0.3179], ["O", 0.7435, 0.8725, 0.5374], ["Si", 0.0948, 0.3704, 0.6625], ["Si", 0.2401, 0.3267, 0.4063], ["O", 0.8614, 0.5371, 0.4126], ["O", 0.2005, 0.0336, 0.5649], ["O", 0.6767, 0.6762, 0.8532], ["O", 0.3632, 0.3094, 0.3809], ["O", 0.6961, 0.8778, 0.7086], ["O", 0.6687, 0.2842, 0.396], ["O", 0.1694, 0.9112, 0.6497], ["Si", 0.0817, 0.1257, 0.6935], ["O", 0.9435, 0.7442, 0.3439], ["Si", 0.3677, 0.1832, 0.8542], ["O", 0.1456, 0.2117, 0.4454], ["O", 0.1424, 0.301, 0.3571], ["O", 0.5033, 0.3275, 0.8629], ["Si", 0.3782, 0.1984, 0.6816], ["O", 0.678, 0.0583, 0.4065], ["O", 0.5792, 0.8789, 0.2995], ["O", 0.5256, 0.9564, 0.7468], ["O", 0.1911, 0.616, 0.4328], ["O", 0.9861, 0.97, 0.6787], ["O", 0.2557, 0.2062, 0.8259], ["O", 0.8093, 0.5573, 0.9064], ["Si", 0.5324, 0.7675, 0.3448], ["Si", 0.572, 0.4766, 0.7328], ["O", 0.2039, 0.7764, 0.7192], ["O", 0.2722, 0.6774, 0.5326], ["O", 0.5907, 0.9283, 0.6091], ["Si", 0.9381, 0.6966, 0.889], ["O", 0.4224, 0.8641, 0.8883], ["O", 0.2876, 0.5763, 0.7879], ["Si", 0.3146, 0.8332, 0.5314], ["Si", 0.0977, 0.9161, 0.5263], ["O", 0.4859, 0.6158, 0.6074], ["Hf", 0.5682, 0.7783, 0.6484], ["O", 0.7831, 0.4857, 0.6344], ["O", 0.9153, 0.8315, 0.897], ["Si", 0.6052, 0.1313, 0.3752], ["O", 0.6569, 0.1386, 0.317], ["O", 0.6693, 0.4794, 0.7759], ["Hf", 0.8373, 0.8045, 0.7038], ["O", 0.3204, 0.4585, 0.5358], ["O", 0.4243, 0.6832, 0.7], ["O", 0.4716, 0.9219, 0.5109], ["O", 0.4436, 0.3877, 0.6057], ["O", 0.7527, 0.7719, 0.6254], ["Si", 0.1028, 0.7636, 0.6726], ["O", 0.6843, 0.5425, 0.3521], ["O", 0.8101, 0.3483, 0.4768], ["O", 0.3062, 0.4698, 0.4314], ["O", 0.9596, 0.4295, 0.2509], ["O", 0.3917, 0.0662, 0.8243], ["O", 0.0512, 0.6497, 0.6305], ["O", 0.0478, 0.6952, 0.2667], ["O", 0.0943, 0.7576, 0.9045], ["O", 0.4013, 0.1326, 0.6321], ["Hf", 0.2744, 0.9048, 0.8812], ["O", 0.5033, 0.623, 0.3251], ["O", 0.9554, 0.8271, 0.5573], ["O", 0.3306, 0.8993, 0.5869], ["O", 0.7398, 0.9868, 0.7996], ["O", 0.0506, 0.9689, 0.4803], ["O", 0.4845, 0.2766, 0.302], ["O", 0.909, 0.4431, 0.5637], ["O", 0.239, 0.2, 0.6763], ["O", 0.8527, 0.8248, 0.7738], ["Si", 0.9219, 0.5428, 0.2622], ["O", 0.3976, 0.7511, 0.3702], ["O", 0.6953, 0.9202, 0.8962], ["Si", 0.6281, 0.9009, 0.7595], ["Si", 0.3572, 0.4637, 0.592], ["Si", 0.9248, 0.4936, 0.6196], ["O", 0.7629, 0.0751, 0.24], ["Hf", 0.8098, 0.8825, 0.8365], ["Hf", 0.6728, 0.5098, 0.8494], ["O", 0.8229, 0.051, 0.333], ["Si", 0.422, 0.6236, 0.7545], ["O", 0.1651, 0.7488, 0.3606], ["O", 0.6558, 0.6017, 0.6931], ["Si", 0.7702, 0.9907, 0.3884], ["O", 0.7906, 0.1741, 0.5416], ["Hf", 0.2961, 0.0941, 0.3428], ["O", 0.2255, 0.4303, 0.6267], ["Si", 0.8891, 0.3299, 0.5227], ["O", 0.1404, 0.0297, 0.3889], ["O", 0.2112, 0.161, 0.2932], ["O", 0.3551, 0.0918, 0.7254], ["Si", 0.7033, 0.0336, 0.295], ["O", 0.0808, 0.1311, 0.7528], ["Si", 0.8406, 0.5888, 0.3599], ["Si", 0.7965, 0.7806, 0.5639], ["O", 0.1485, 0.4196, 0.7183], ["Hf", 0.0016, 0.3833, 0.3209], ["Si", 0.1726, 0.2728, 0.2991], ["Hf", 0.4968, 0.4465, 0.333], ["Hf", 0.3564, 0.9511, 0.7611], ["O", 0.2035, 0.8227, 0.8117], ["Hf", 0.6361, 0.5291, 0.6175], ["O", 0.7087, 0.6189, 0.5543], ["O", 0.0193, 0.2071, 0.6654], ["Si", 0.1381, 0.4481, 0.7757], ["O", 0.3215, 0.4124, 0.2841], ["O", 0.1737, 0.5415, 0.3347], ["O", 0.8759, 0.4973, 0.3209], ["O", 0.4444, 0.0671, 0.3735], ["O", 0.66, 0.8301, 0.3837], ["Si", 0.8203, 0.3781, 0.4189], ["O", 0.9683, 0.7199, 0.7094], ["Si", 0.1048, 0.1765, 0.8099], ["O", 0.9923, 0.0568, 0.8435], ["O", 0.0353, 0.5074, 0.7825], ["O", 0.9191, 0.3419, 0.388], ["O", 0.1031, 0.3202, 0.811], ["H", 0.741, 0.461, 0.2142], ["H", 0.859, 0.1411, 0.2392], ["H", 0.3229, 0.498, 0.2867], ["H", 0.5593, 0.2611, 0.2963], ["H", 0.9946, 0.9125, 0.9086], ["H", 0.6132, 0.9256, 0.8908], ["H", 0.6947, 0.8927, 0.93], ["H", 0.408, 0.7734, 0.8865]]}, "definitions": "The barrier for holes is the channel's valence edge less the insulator's, and that for electrons is the insulator's conduction edge less the channel's. By our own rule, the glass's valence edge passes over one filled level for every 20 anions, which in oxides usually puts it 0.2 to 0.7 eV under the highest, and with nitrogen can put it further. Its conduction edge passes over up to as many empty levels that are spread over fewer than ten atoms.", "run_times": ["r²SCAN and HSE06 on the channel in our DFT code, 2 runs (3 to 12 atoms): 24 to 45 s each on 16 vCPUs (AMD EPYC, Intel Xeon).", "melt, quench and vibrations of the glass with PET-MAD, 6 runs (111 atoms): 2,100 to 2,562 s each on 4 vCPUs (AMD EPYC).", "r²SCAN relaxation of the glass in our DFT code, 6 runs (111 atoms): 136 to 384 s each on 16 vCPUs (AMD EPYC, Intel Xeon).", "levels of the glass in our DFT code, once with HSE06 and twice with dielectric-dependent PBE0, 6 runs (111 atoms): 381 to 595 s each on 16 vCPUs (AMD EPYC, Intel Xeon).", "melt and quench of the film with PET-MAD, 16 runs (141 atoms): 845 to 2,476 s each on 4 vCPUs (AMD EPYC, Intel Xeon).", "relaxation of the sheet on the film with PET-MAD and D3, 16 runs (177 atoms): 141 to 790 s each on 4 vCPUs (AMD EPYC, Intel Xeon).", "r²SCAN+rVV10 relaxation of the stack in our DFT code, 16 runs (177 atoms): 93 to 211 s each on 16 vCPUs (AMD EPYC)."]}